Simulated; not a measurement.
{"formula": "Y6SbO12", "space_group": "R-3", "property": "magnetocrystalline anisotropy and orbital moments", "method": {"name": "r²SCAN with spin–orbit coupling, by second variation with a local stand-in for r²SCAN's exchange–correlation kernel in the spins' response", "program": "dft", "known_error": "On 20 ferromagnetic metals in our tests, given their measured structures and orders, it had the measured easy direction for 15 and the anisotropy constant within a factor of two for 10, but another order can reverse its sign."}, "notes": ["These values belong to the calculated collinear order, which may well not be the real one, and another order would have others.", "The finest k-mesh has 1,280 points, with 145 empty bands and a smearing of 0.1 eV.", "An element's sites are numbered as they come in the structure.", "The remaining notes are on the crystal's structure and ground state.", "Without a U, r²SCAN can turn an insulating oxide or halide with moments into a metal.", "r²SCAN can give a metal moments that are too large, or that the real one lacks, and can choose the wrong order."], "structure": {"cell": {"a": 9.8, "c": 9.296}, "sites": [["Y", "18f", 0.0485, 0.259, 0.6501], ["Sb", "3a", 0, 0, 0], ["O", "18f", 0.0359, 0.2234, 0.4009], ["O", "18f", 0.0418, 0.1926, 0.8895]], "relaxed_in": "r²SCAN", "starting_structure": "a calculated one from the Alexandria database"}, "values": {"anisotropy_constant_MJ_per_m3": null}, "ground_state": {"method": "r²SCAN", "program": "dft", "energy_above_hull_meV_per_atom": 27, "magnetic_order": "ferromagnetic"}, "notes_on_the_results": {"notes": ["None of the figures below is given as a value, since it is an oxide or a halide that comes out as a metal, which is often false and then spoils the anisotropy.", "Spin–orbit coupling is added to the collinear state by second variation. In r²SCAN the spin moments within atomic spheres are O1 0.16 μB.", "The spins come out lying in the plane at right angles to c. Along c they cost 0.0057 meV per magnetic atom more, so K = −0.0214 MJ/m³, to within about 0.0119 from the k-points and their smearing.", "Orbital moments within atomic spheres, in second variation, with the spins along c and then along a, and positive where parallel to the atom's spin: O1 0.002 and 0.003 μB.", "The remaining notes are on the crystal's structure and ground state.", "The ground state's Fermi level lies about 0.1 eV below a gap of about 4.3 eV, with 1 hole between them for every 19 atoms."]}, "run_times": {"this_property": ["r²SCAN single point with force-theorem magnetic anisotropy, 2 runs (19 atoms, 160 k-points, spin-polarised): 45 s and 3.0 min (1,280-point k-mesh for the non-self-consistent bands) on 16 vCPUs (AMD EPYC).", "pymatgen, Ewald sums of magnetic dipoles: 1 s on 4 vCPUs (AMD EPYC).", "Together these used 60 vCPU-minutes."]}}